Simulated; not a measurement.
{"formula": "Pb2ZrTiO6", "space_group": "Cm", "property": "Seebeck coefficient against doping and temperature", "of": {"carriers": "electrons"}, "method": {"name": "Boltzmann equation at a constant relaxation time, on HSE06's bands with spin–orbit coupling, as our own script fitted them to its levels and r²SCAN's", "program": "The DFT code and BoltzTraP2 26.3.1", "known_error": "In our only tests with gaps over 1 eV in r²SCAN, on three oxides and TiCoSb, whose gaps reach 2.2 eV, it fell short of all 14 measured coefficients, typically by a third."}, "notes": ["BoltzTraP2 interpolated the bands from 384 k-points that symmetry leaves distinct, and misses further points near the edges by about 1 meV.", "Each mass is that of one parabolic band with as many electrons and the same conductivity or Seebeck coefficient.", "The values without an axis are for grains of all orientations side by side. In so low a symmetry the axes are the conductivity's principal ones, which are found anew at each doping and temperature.", "While one sign of carrier conducts, the coefficient depends on how the relaxation time changes with energy, and not on its length. The second set of values has scattering in proportion to the density of states, which in doped crystals missed measurements by more, nearly always falling short, and sometimes had the wrong sign.", "The highest power factor is sought among the dopings of 10¹⁷ to 10²¹ per cm³ that give the coefficient the carriers' own sign, and leave the Fermi level within 0.5 eV of the gap.", "Doping only moves the Fermi level in the static crystal's bands, which is crude at 10²¹ per cm³. Phonon drag and polarons are left out, and whether the crystal can be so doped or so heated isn't calculated.", "The remaining notes are on the crystal's structure and ground state.", "In a wide-gap oxide of Ti, V, Nb, Ta, Mo or W, the gap in r²SCAN is typically 0 to 15% below the measured edge of absorption, by our tests.", "With spin–orbit coupling a gap in r²SCAN is usually too narrow, so it needn't be nearer the real one than the gap without."], "caution": "The crystal's structure or ground state is in some doubt; see the notes after the results.", "structure": {"cell": {"a": 5.962, "b": 5.804, "c": 7.983, "beta": 90.44}, "sites": [["Pb", "2a", 0, 0, 0], ["Pb", "2a", 0.001, 0, 0.5207], ["Zr", "2a", 0.4454, 0, 0.2727], ["Ti", "2a", 0.4693, 0, 0.7731], ["O", "2a", 0.3984, 0, 0.0136], ["O", "2a", 0.4001, 0, 0.5399], ["O", "4b", 0.1559, 0.2506, 0.7797], ["O", "4b", 0.1641, 0.2363, 0.2844]], "relaxed_in": "r²SCAN", "starting_structure": "a calculated one from the Alexandria database"}, "values": {"net_doping_per_cm3": [1e+18, 1e+19, 1e+20, 1e+21], "seebeck_coefficient_microvolt_per_K": {"300 K": [-492, -296, -123, -35], "600 K": [-590, -393, -206, -73], "900 K": [-653, -456, -264, -107]}, "seebeck_coefficient_with_scattering_by_density_of_states_microvolt_per_K": {"300 K": [-438, -244, -78, 7], "600 K": [-526, -329, -144, -3], "900 K": [-582, -384, -192, -26]}, "seebeck_coefficient_by_axis_microvolt_per_K": {"best conducting": {"300 K": [-489, -293, -121, -39], "600 K": [-584, -387, -200, -79], "900 K": [-660, -462, -271, -114]}, "second": {"300 K": [-493, -297, -125, -31], "600 K": [-594, -397, -211, -67], "900 K": [-645, -448, -256, -103]}, "third": {"300 K": [-494, -298, -124, -34], "600 K": [-592, -394, -208, -70], "900 K": [-655, -458, -266, -104]}}, "conductivity_over_relaxation_time_1e18_per_ohm_m_s": {"300 K": [0.059, 0.58, 5.5, 43], "600 K": [0.053, 0.53, 5.1, 38], "900 K": [0.045, 0.45, 4.3, 31]}, "conductivity_over_relaxation_time_by_axis_1e18_per_ohm_m_s": {"best conducting": {"300 K": [0.067, 0.67, 6.2, 48], "600 K": [0.059, 0.59, 5.6, 43], "900 K": [0.049, 0.48, 4.7, 36]}, "second": {"300 K": [0.061, 0.61, 5.8, 44], "600 K": [0.056, 0.56, 5.4, 38], "900 K": [0.048, 0.48, 4.6, 32]}, "third": {"300 K": [0.048, 0.48, 4.6, 35], "600 K": [0.044, 0.44, 4.2, 31], "900 K": [0.037, 0.37, 3.6, 26]}}, "fermi_level_above_the_conduction_band_bottom_eV": {"300 K": [-0.08, -0.02, 0.07, 0.29], "600 K": [-0.22, -0.1, 0.03, 0.27], "900 K": [-0.4, -0.22, -0.03, 0.22]}, "conductivity_mass_in_electron_masses": {"300 K": [0.48, 0.48, 0.51, 0.66], "600 K": [0.53, 0.53, 0.56, 0.75], "900 K": [0.63, 0.63, 0.66, 0.9]}, "seebeck_mass_in_electron_masses": {"300 K": [0.99, 0.98, 1.0, 1.2], "600 K": [1.1, 1.1, 1.1, 1.2], "900 K": [1.2, 1.2, 1.2, 1.3]}, "highest_power_factor_over_relaxation_time_1e10_W_per_m_K2_s": {"300 K": 8.4, "600 K": 25, "900 K": 40}, "doping_at_that_power_factor_per_cm3": {"300 K": 9e+19, "600 K": 3e+20, "900 K": 5e+20}, "seebeck_coefficient_at_that_power_factor_microvolt_per_K": {"300 K": -128, "600 K": -132, "900 K": -152}, "gap_of_these_bands_eV": 3.64}, "ground_state": {"method": "r²SCAN", "program": "dft", "energy_above_hull_meV_per_atom": 29, "magnetic_order": "none"}, "notes_on_the_results": {"notes": ["The bands are r²SCAN's, corrected by a fit to HSE06's own levels at 55 k-points. Near the edges the fit misses a point that is left out of it by about 5 meV, on average.", "The bands have a gap of 3.64 eV, against a gap of 3.00 eV in r²SCAN with spin–orbit coupling.", "Within 0.3 eV of their bottom, the conduction bands have minima at Γ (one valley) and at the zone-boundary point k = (0.5, 0.5, 0) (2 valleys, 0.01 eV higher). Here k is in the reciprocal axes of the conventional cell. Valleys with a barrier of under 15 meV between them count as one.", "The remaining notes are on the crystal's structure and ground state.", "Another structure of this formula, one from the Materials Project in space group P4mm, lies 8 meV per atom below the crystal."]}, "run_times": {"this_property": ["r²SCAN+SOC single point with band energies, 6 runs (10 atoms, 64 k-points): from 11 s (bands at 24 k-points) to 30 s (bands at 86 k-points) on 16 vCPUs (AMD EPYC), summing to 2.1 min.", "Gaussian-process model of a hybrid's correction to the bands, 3 runs: 2 to 3 s each on 4 vCPUs (AMD EPYC), summing to 8 s.", "HSE06+SOC single point with band energies, 2 runs (10 atoms, 30 k-points, light settings): 93 s (bands at 19 k-points) and 98 s (bands at 24 k-points) on 16 vCPUs (AMD EPYC).", "BoltzTraP2, band interpolation and Boltzmann transport (10 atoms, 18 bands, 384 irreducible k-points): 10 s on 4 vCPUs (AMD EPYC).", "BoltzTraP2, band interpolation and search for valleys (10 atoms, 18 bands, 384 irreducible k-points): 4 s on 4 vCPUs (AMD EPYC).", "Together these used 86 vCPU-minutes."]}}